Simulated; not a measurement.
{"material": "amorphous Be₀.₉Ta₀.₁O₁.₁₅ on 4H-SiC", "family": "amorphous insulators on GaN and silicon carbide", "design": {"channel": "4H-SiC", "host": "Be", "guest": "Ta", "share": 0.1, "nitrogen": 0}, "what": "one periodic stack of amorphous Be₀.₉Ta₀.₁O₁.₁₅ and 4H-SiC(0001), with two interfaces", "formula": "Be54Ta6C120H24O81Si120", "method": "Quenched from the melt with the learned potential PET-MAD, and partly relaxed in r²SCAN with the channel's inner planes held. The barriers use this stack's line-up, HSE06 edges for the channel, and dielectric-dependent PBE0 edges for the vibrating glass. The channel is two mirrored halves, whose backs are capped with hydrogen and face each other across a gap.", "check_against_measurements": {"summary": "Barriers for holes were compared with 18 photoemission values from three groups, mostly of simple oxides on GaN. A change of insulator within one group's values was 0.63 eV off, against 1.03 eV for predicting no change, but among the metal oxides alone it was hardly better than predicting no change. Barriers for electrons failed the same check (1.6 eV off, no better than no change), and oxynitrides, the interface's own dipole and the other properties are unchecked.", "properties": {"barrier for holes": {"bar": "missed, with an error in a change of 0.63 eV, where 0.5 was allowed and predicting no change gives 1.03", "least_change_taken_as_resolved": "0.65 eV"}}, "failed": {"barrier for electrons": "an error in a change of 1.63 eV, against a bar of 0.50 and 1.60 for predicting no change"}}, "known_limit": "Against 12 measured cases on GaN and SiC, ten of this method's conduction edges were within about 0.8 eV, as often high as low. MgO's was about 3 eV too low, and that of an oxide of Al and Ti 1.5 eV too high. So a change in the barrier for electrons between insulators was no better than predicting none.", "caveats": ["By our own rule, a cell is partly crystallised if its cations' strongest Bragg peak is over half a perfect crystal's. Glassy ones have 0.15 to 0.4 of it, and some lie between.", "The hybrid's gaps of these glasses can miss those of real films by about 2 eV either way. Silica's is 9.9 eV against a measured 8.9 (Afanas'ev and Stesmans, 2000), and MgO's barriers on GaN are 2.3 eV for holes and 0.1 for electrons, against a measured 1.2 and 2.8 (Supardan and colleagues, 2019)."], "quench_ps": 14.7, "partly_crystallised": false, "strongest_bragg_peak_of_the_cations": 0.154, "barriers_ev": {"electrons": 1.528, "holes": 2.919}, "r2scan_gap_at_one_k_point_ev": 2.349, "largest_force_left_ev_angstrom": 0.12, "structure_from_learned_potential": {"lattice_angstrom": [[9.228, 5.328, 0.0], [-9.228, 5.328, 0.0], [0.0, 0.0, 43.612]], "sites_fractional": [["Si", 0.0011, 0.5011, 0.6287], ["Si", 0.1662, 0.835, 0.6267], ["Si", 0.0017, 0.0076, 0.6292], ["Si", 0.1716, 0.3374, 0.6275], ["Si", 0.3292, 0.6715, 0.6292], ["Si", 0.3365, 0.1738, 0.6259], ["Si", 0.5058, 0.5049, 0.6265], ["Si", 0.664, 0.8301, 0.6282], ["Si", 0.4978, 0.0047, 0.6274], ["Si", 0.6601, 0.3341, 0.629], ["Si", 0.8312, 0.6691, 0.6297], ["Si", 0.8294, 0.1769, 0.6307], ["C", 0.1641, 0.6674, 0.6129], ["C", 0.3319, 0.0031, 0.6131], ["C", 0.167, 0.1694, 0.6129], ["C", 0.3359, 0.5068, 0.6147], ["C", 0.4983, 0.8361, 0.6149], ["C", 0.5007, 0.3373, 0.612], ["C", 0.6687, 0.6701, 0.6121], ["C", 0.8315, 0.0054, 0.6168], ["C", 0.6645, 0.1698, 0.6138], ["C", 0.8322, 0.5002, 0.6156], ["C", 0.9991, 0.8377, 0.6152], ["C", 0.0008, 0.3344, 0.6149], ["Si", 0.1661, 0.6663, 0.5703], ["Si", 0.3331, 0.0005, 0.5701], ["Si", 0.1663, 0.1668, 0.5702], ["Si", 0.3338, 0.5016, 0.5708], ["Si", 0.4995, 0.8334, 0.571], ["Si", 0.5006, 0.3341, 0.5698], ["Si", 0.6672, 0.6671, 0.5701], ["Si", 0.833, 0.0013, 0.5717], ["Si", 0.6666, 0.1673, 0.5707], ["Si", 0.8328, 0.4999, 0.5715], ["Si", 0.9994, 0.8341, 0.5711], ["Si", 0.9997, 0.3331, 0.5711], ["C", 0.1667, 0.5, 0.5563], ["C", 0.3333, 0.8333, 0.5563], ["C", 0.1667, 1.0, 0.5563], ["C", 0.3333, 0.3333, 0.5563], ["C", 0.5, 0.6667, 0.5563], ["C", 0.5, 0.1667, 0.5563], ["C", 0.6667, 0.5, 0.5563], ["C", 0.8333, 0.8333, 0.5563], ["C", 0.6667, 1.0, 0.5563], ["C", 0.8333, 0.3333, 0.5563], ["C", 0.0, 0.6667, 0.5563], ["C", 0.0, 0.1667, 0.5563], ["Si", 0.1667, 0.5, 0.5129], ["Si", 0.3333, 0.8333, 0.5129], ["Si", 0.1667, 1.0, 0.5129], ["Si", 0.3333, 0.3333, 0.5129], ["Si", 0.5, 0.6667, 0.5129], ["Si", 0.5, 0.1667, 0.5129], ["Si", 0.6667, 0.5, 0.5129], ["Si", 0.8333, 0.8333, 0.5129], ["Si", 0.6667, 1.0, 0.5129], ["Si", 0.8333, 0.3333, 0.5129], ["Si", 0.0, 0.6667, 0.5129], ["Si", 0.0, 0.1667, 0.5129], ["C", 0.1667, 0.6667, 0.4984], ["C", 0.3333, 0.0, 0.4984], ["C", 0.1667, 0.1667, 0.4984], ["C", 0.3333, 0.5, 0.4984], ["C", 0.5, 0.8333, 0.4984], ["C", 0.5, 0.3333, 0.4984], ["C", 0.6667, 0.6667, 0.4984], ["C", 0.8333, 0.0, 0.4984], ["C", 0.6667, 0.1667, 0.4984], ["C", 0.8333, 0.5, 0.4984], ["C", 0.0, 0.8333, 0.4984], ["C", 0.0, 0.3333, 0.4984], ["Si", 0.1667, 0.6667, 0.4552], ["Si", 0.3333, 0.0, 0.4552], ["Si", 0.1667, 0.1667, 0.4552], ["Si", 0.3333, 0.5, 0.4552], ["Si", 0.5, 0.8333, 0.4552], ["Si", 0.5, 0.3333, 0.4552], ["Si", 0.6667, 0.6667, 0.4552], ["Si", 0.8333, 0.0, 0.4552], ["Si", 0.6667, 0.1667, 0.4552], ["Si", 0.8333, 0.5, 0.4552], ["Si", 0.0, 0.8333, 0.4552], ["Si", 0.0, 0.3333, 0.4552], ["C", 1.0, 0.5, 0.4409], ["C", 0.1667, 0.8333, 0.4409], ["C", 0.0, 0.0, 0.4409], ["C", 0.1667, 0.3333, 0.4409], ["C", 0.3333, 0.6667, 0.4409], ["C", 0.3333, 0.1667, 0.4409], ["C", 0.5, 0.5, 0.4409], ["C", 0.6667, 0.8333, 0.4409], ["C", 0.5, 1.0, 0.4409], ["C", 0.6667, 0.3333, 0.4409], ["C", 0.8333, 0.6667, 0.4409], ["C", 0.8333, 0.1667, 0.4409], ["Si", 1.0, 0.5, 0.3974], ["Si", 0.1667, 0.8333, 0.3974], ["Si", 0.0, 0.0, 0.3974], ["Si", 0.1667, 0.3333, 0.3974], ["Si", 0.3333, 0.6667, 0.3974], ["Si", 0.3333, 0.1667, 0.3974], ["Si", 0.5, 0.5, 0.3974], ["Si", 0.6667, 0.8333, 0.3974], ["Si", 0.5, 1.0, 0.3974], ["Si", 0.6667, 0.3333, 0.3974], ["Si", 0.8333, 0.6667, 0.3974], ["Si", 0.8333, 0.1667, 0.3974], ["C", 0.1667, 0.6667, 0.383], ["C", 0.3333, 0.0, 0.383], ["C", 0.1667, 0.1667, 0.383], ["C", 0.3333, 0.5, 0.383], ["C", 0.5, 0.8333, 0.383], ["C", 0.5, 0.3333, 0.383], ["C", 0.6667, 0.6667, 0.383], ["C", 0.8333, 0.0, 0.383], ["C", 0.6667, 0.1667, 0.383], ["C", 0.8333, 0.5, 0.383], ["C", 0.0, 0.8333, 0.383], ["C", 0.0, 0.3333, 0.383], ["H", 0.1667, 0.6667, 0.3584], ["H", 0.3333, 0.0, 0.3584], ["H", 0.1667, 0.1667, 0.3584], ["H", 0.3333, 0.5, 0.3584], ["H", 0.5, 0.8333, 0.3584], ["H", 0.5, 0.3333, 0.3584], ["H", 0.6667, 0.6667, 0.3584], ["H", 0.8333, 0.0, 0.3584], ["H", 0.6667, 0.1667, 0.3584], ["H", 0.8333, 0.5, 0.3584], ["H", 0.0, 0.8333, 0.3584], ["H", 0.0, 0.3333, 0.3584], ["Si", 0.0047, 0.5041, 0.0006], ["Si", 0.168, 0.8303, 0.9981], ["Si", 0.0045, 0.0117, 0.9966], ["Si", 0.1771, 0.3376, 0.9984], ["Si", 0.3284, 0.6648, 0.0009], ["Si", 0.3439, 0.1671, 0.998], ["Si", 0.5026, 0.5089, 0.9997], ["Si", 0.665, 0.8348, 0.0024], ["Si", 0.503, 0.0018, 0.9993], ["Si", 0.6776, 0.3412, 0.9991], ["Si", 0.8302, 0.6695, 0.0008], ["Si", 0.8395, 0.1735, 0.9998], ["C", 0.1665, 0.6677, 0.0159], ["C", 0.3359, 0.9991, 0.0137], ["C", 0.1744, 0.1697, 0.0126], ["C", 0.3356, 0.502, 0.015], ["C", 0.4981, 0.8349, 0.0145], ["C", 0.5073, 0.3402, 0.0123], ["C", 0.6671, 0.6707, 0.0161], ["C", 0.8358, 0.0044, 0.0135], ["C", 0.67, 0.1706, 0.0136], ["C", 0.8383, 0.5059, 0.0149], ["C", 0.0014, 0.8396, 0.0114], ["C", 0.0071, 0.3365, 0.0138], ["Si", 0.1664, 0.6668, 0.0581], ["Si", 0.3336, 0.9994, 0.0571], ["Si", 0.1681, 0.1669, 0.0567], ["Si", 0.3333, 0.4998, 0.0578], ["Si", 0.499, 0.8336, 0.0579], ["Si", 0.5013, 0.3346, 0.0568], ["Si", 0.6664, 0.6669, 0.0585], ["Si", 0.8345, 0.0011, 0.0574], ["Si", 0.667, 0.1674, 0.0574], ["Si", 0.8342, 0.5011, 0.0579], ["Si", 0.0006, 0.8352, 0.0564], ["Si", 0.0018, 0.334, 0.0574], ["C", 0.1667, 0.5, 0.072], ["C", 0.3333, 0.8333, 0.072], ["C", 0.1667, 1.0, 0.072], ["C", 0.3333, 0.3333, 0.072], ["C", 0.5, 0.6667, 0.072], ["C", 0.5, 0.1667, 0.072], ["C", 0.6667, 0.5, 0.072], ["C", 0.8333, 0.8333, 0.072], ["C", 0.6667, 1.0, 0.072], ["C", 0.8333, 0.3333, 0.072], ["C", 0.0, 0.6667, 0.072], ["C", 0.0, 0.1667, 0.072], ["Si", 0.1667, 0.5, 0.1155], ["Si", 0.3333, 0.8333, 0.1155], ["Si", 0.1667, 1.0, 0.1155], ["Si", 0.3333, 0.3333, 0.1155], ["Si", 0.5, 0.6667, 0.1155], ["Si", 0.5, 0.1667, 0.1155], ["Si", 0.6667, 0.5, 0.1155], ["Si", 0.8333, 0.8333, 0.1155], ["Si", 0.6667, 1.0, 0.1155], ["Si", 0.8333, 0.3333, 0.1155], ["Si", 0.0, 0.6667, 0.1155], ["Si", 0.0, 0.1667, 0.1155], ["C", 0.1667, 0.6667, 0.1299], ["C", 0.3333, 0.0, 0.1299], ["C", 0.1667, 0.1667, 0.1299], ["C", 0.3333, 0.5, 0.1299], ["C", 0.5, 0.8333, 0.1299], ["C", 0.5, 0.3333, 0.1299], ["C", 0.6667, 0.6667, 0.1299], ["C", 0.8333, 0.0, 0.1299], ["C", 0.6667, 0.1667, 0.1299], ["C", 0.8333, 0.5, 0.1299], ["C", 0.0, 0.8333, 0.1299], ["C", 0.0, 0.3333, 0.1299], ["Si", 0.1667, 0.6667, 0.1732], ["Si", 0.3333, 0.0, 0.1732], ["Si", 0.1667, 0.1667, 0.1732], ["Si", 0.3333, 0.5, 0.1732], ["Si", 0.5, 0.8333, 0.1732], ["Si", 0.5, 0.3333, 0.1732], ["Si", 0.6667, 0.6667, 0.1732], ["Si", 0.8333, 0.0, 0.1732], ["Si", 0.6667, 0.1667, 0.1732], ["Si", 0.8333, 0.5, 0.1732], ["Si", 0.0, 0.8333, 0.1732], ["Si", 0.0, 0.3333, 0.1732], ["C", 1.0, 0.5, 0.1875], ["C", 0.1667, 0.8333, 0.1875], ["C", 0.0, 0.0, 0.1875], ["C", 0.1667, 0.3333, 0.1875], ["C", 0.3333, 0.6667, 0.1875], ["C", 0.3333, 0.1667, 0.1875], ["C", 0.5, 0.5, 0.1875], ["C", 0.6667, 0.8333, 0.1875], ["C", 0.5, 1.0, 0.1875], ["C", 0.6667, 0.3333, 0.1875], ["C", 0.8333, 0.6667, 0.1875], ["C", 0.8333, 0.1667, 0.1875], ["Si", 1.0, 0.5, 0.2309], ["Si", 0.1667, 0.8333, 0.2309], ["Si", 0.0, 0.0, 0.2309], ["Si", 0.1667, 0.3333, 0.2309], ["Si", 0.3333, 0.6667, 0.2309], ["Si", 0.3333, 0.1667, 0.2309], ["Si", 0.5, 0.5, 0.2309], ["Si", 0.6667, 0.8333, 0.2309], ["Si", 0.5, 1.0, 0.2309], ["Si", 0.6667, 0.3333, 0.2309], ["Si", 0.8333, 0.6667, 0.2309], ["Si", 0.8333, 0.1667, 0.2309], ["C", 0.1667, 0.6667, 0.2454], ["C", 0.3333, 0.0, 0.2454], ["C", 0.1667, 0.1667, 0.2454], ["C", 0.3333, 0.5, 0.2454], ["C", 0.5, 0.8333, 0.2454], ["C", 0.5, 0.3333, 0.2454], ["C", 0.6667, 0.6667, 0.2454], ["C", 0.8333, 0.0, 0.2454], ["C", 0.6667, 0.1667, 0.2454], ["C", 0.8333, 0.5, 0.2454], ["C", 0.0, 0.8333, 0.2454], ["C", 0.0, 0.3333, 0.2454], ["H", 0.1667, 0.6667, 0.2699], ["H", 0.3333, 0.0, 0.2699], ["H", 0.1667, 0.1667, 0.2699], ["H", 0.3333, 0.5, 0.2699], ["H", 0.5, 0.8333, 0.2699], ["H", 0.5, 0.3333, 0.2699], ["H", 0.6667, 0.6667, 0.2699], ["H", 0.8333, 0.0, 0.2699], ["H", 0.6667, 0.1667, 0.2699], ["H", 0.8333, 0.5, 0.2699], ["H", 0.0, 0.8333, 0.2699], ["H", 0.0, 0.3333, 0.2699], ["O", 0.1795, 0.5152, 0.8564], ["O", 0.206, 0.3473, 0.9602], ["Be", 0.6511, 0.6993, 0.7529], ["O", 0.2363, 0.1937, 0.9061], ["Be", 0.47, 0.5257, 0.7239], ["O", 0.0262, 0.0417, 0.6671], ["O", 0.5688, 0.9028, 0.8233], ["Be", 0.413, 0.0623, 0.7347], ["Ta", 0.4241, 0.2605, 0.8864], ["O", 0.1262, 0.0717, 0.8003], ["O", 0.369, 0.5644, 0.9136], ["O", 0.9663, 0.2478, 0.8598], ["Be", 0.8705, 0.4642, 0.8947], ["O", 0.3309, 0.1633, 0.8477], ["O", 0.7953, 0.6826, 0.7656], ["Be", 0.1548, 0.8171, 0.7976], ["Be", 0.9314, 0.3534, 0.6912], ["O", 0.8577, 0.4054, 0.7156], ["Be", 0.8096, 0.6746, 0.8995], ["O", 0.6141, 0.151, 0.7172], ["Be", 0.1432, 0.1634, 0.7732], ["Be", 0.9537, 0.7893, 0.7531], ["Be", 0.9008, 0.0863, 0.849], ["O", 0.9895, 0.1159, 0.755], ["O", 0.3114, 0.897, 0.8081], ["Be", 0.771, 0.5124, 0.9462], ["Be", 0.8984, 0.1695, 0.7816], ["O", 0.502, 0.5423, 0.9624], ["Be", 0.7612, 0.4215, 0.838], ["Be", 0.6238, 0.9453, 0.947], ["Be", 0.5788, 0.469, 0.8242], ["Be", 0.1983, 0.4049, 0.6962], ["Be", 0.6347, 0.171, 0.6802], ["O", 0.1826, 0.8278, 0.6639], ["O", 0.4999, 0.1723, 0.9101], ["Ta", 0.6179, 0.976, 0.7402], ["O", 0.8251, 0.3484, 0.813], ["O", 0.8093, 0.5431, 0.9131], ["O", 0.8115, 0.2111, 0.6676], ["Be", 0.1368, 0.6651, 0.6803], ["Be", 0.6459, 0.8211, 0.6989], ["Be", 0.8029, 0.6967, 0.8022], ["O", 0.8677, 0.0628, 0.8106], ["Be", 0.9645, 0.6656, 0.8523], ["Be", 0.1778, 0.8201, 0.732], ["Be", 0.1216, 0.3564, 0.8486], ["O", 0.2145, 0.3206, 0.8268], ["O", 0.5297, 0.7459, 0.8782], ["O", 0.2417, 0.319, 0.7604], ["Be", 0.1874, 0.1537, 0.8327], ["Be", 0.4929, 0.3493, 0.6805], ["O", 0.1673, 0.8001, 0.9622], ["Be", 0.2003, 0.1862, 0.6764], ["Be", 0.4078, 0.8735, 0.8313], ["O", 0.624, 0.3094, 0.6664], ["Be", 0.9789, 0.5391, 0.7315], ["O", 0.6665, 0.8613, 0.7665], ["O", 0.19, 0.3282, 0.6647], ["O", 0.1068, 0.8271, 0.7636], ["O", 0.0054, 0.1758, 0.9132], ["O", 0.0518, 0.6834, 0.8197], ["O", 0.5228, 0.0075, 0.9604], ["O", 0.0061, 0.0524, 0.9594], ["Be", 0.3784, 0.6791, 0.6977], ["Be", 0.5056, 0.2707, 0.775], ["Be", 0.4663, 0.1147, 0.9434], ["O", 0.8843, 0.835, 0.8185], ["O", 0.8861, 0.346, 0.9113], ["O", 0.8165, 0.6701, 0.6662], ["O", 0.7437, 0.538, 0.8115], ["O", 0.6368, 0.6786, 0.7145], ["Be", 0.0881, 0.1278, 0.8897], ["O", 0.3014, 0.6387, 0.9639], ["Be", 0.4224, 0.0141, 0.7888], ["O", 0.5306, 0.5013, 0.6634], ["O", 0.1661, 0.6547, 0.9125], ["Ta", 0.3605, 0.4757, 0.7964], ["Be", 0.6156, 0.8448, 0.8511], ["O", 0.6512, 0.8264, 0.9647], ["Be", 0.3423, 0.5221, 0.9483], ["O", 0.7282, 0.987, 0.9203], ["O", 0.9488, 0.5456, 0.7674], ["O", 0.1862, 0.1653, 0.7119], ["Be", 0.9452, 0.2634, 0.8946], ["Be", 0.0857, 0.3115, 0.7479], ["Be", 0.7141, 0.3104, 0.7312], ["O", 0.731, 0.1218, 0.7739], ["O", 0.5095, 0.5747, 0.8244], ["O", 0.0424, 0.0564, 0.857], ["O", 0.6518, 0.7939, 0.6646], ["O", 0.0061, 0.335, 0.7761], ["O", 0.2292, 0.5566, 0.7955], ["Be", 0.3286, 0.944, 0.6806], ["Be", 0.1366, 0.2039, 0.9386], ["O", 0.5316, 0.1636, 0.8015], ["Be", 0.4685, 0.2329, 0.8258], ["O", 0.3706, 0.1576, 0.9618], ["O", 0.5027, 0.8246, 0.7115], ["O", 0.0023, 0.5003, 0.9627], ["O", 0.4891, 0.0196, 0.6652], ["Be", 0.671, 0.6456, 0.6796], ["O", 0.0215, 0.5049, 0.6663], ["Ta", 0.0242, 0.498, 0.8022], ["Ta", 0.9771, 0.0421, 0.7129], ["O", 0.5916, 0.3474, 0.8481], ["O", 0.9118, 0.7539, 0.8719], ["O", 0.3329, 0.5318, 0.71], ["O", 0.8926, 0.5037, 0.8602], ["O", 0.9557, 0.8708, 0.7235], ["O", 0.5062, 0.4549, 0.891], ["O", 0.4588, 0.3475, 0.7999], ["O", 0.1119, 0.6676, 0.716], ["Be", 0.8808, 0.0842, 0.9382], ["O", 0.6934, 0.7152, 0.9132], ["O", 0.3066, 0.6792, 0.6666], ["O", 0.7733, 0.9904, 0.71], ["Ta", 0.2958, 0.6579, 0.8848], ["O", 0.2973, 0.95, 0.7135], ["O", 0.3442, 0.8248, 0.8627], ["O", 0.4521, 0.9648, 0.7578], ["O", 0.8489, 0.1892, 0.9619], ["Be", 0.6982, 0.2417, 0.7903], ["Be", 0.8719, 0.345, 0.9471], ["Be", 0.5225, 0.607, 0.8981], ["O", 0.6759, 0.3536, 0.7628], ["O", 0.7786, 0.9239, 0.8636], ["Be", 0.6969, 0.8602, 0.8976], ["Be", 0.3317, 0.26, 0.7335], ["Be", 0.7786, 0.5158, 0.7754], ["Be", 0.6597, 0.6863, 0.9498], ["Be", 0.9641, 0.9887, 0.8073], ["O", 0.3416, 0.1936, 0.6636], ["O", 0.3849, 0.1689, 0.7525], ["O", 0.7163, 0.3588, 0.9615], ["O", 0.4612, 0.3765, 0.7141], ["Be", 0.1587, 0.6585, 0.9484], ["O", 0.0473, 0.3206, 0.7122], ["Be", 0.9026, 0.8759, 0.8547], ["O", 0.49, 0.5685, 0.7615], ["O", 0.7848, 0.6474, 0.964], ["Be", 0.6948, 0.9636, 0.7991]]}, "structure_after_r2scan": {"lattice_angstrom": [[9.228, 5.328, 0.0], [-9.228, 5.328, 0.0], [0.0, 0.0, 43.612]], "sites_fractional": [["Si", 0.9993, 0.498, 0.6288], ["Si", 0.1646, 0.8312, 0.627], ["Si", 0.9999, 0.0038, 0.6291], ["Si", 0.1695, 0.3343, 0.628], ["Si", 0.3282, 0.6681, 0.6294], ["Si", 0.3347, 0.1704, 0.6262], ["Si", 0.5042, 0.5016, 0.6268], ["Si", 0.6626, 0.8267, 0.6286], ["Si", 0.4965, 0.0009, 0.6274], ["Si", 0.6588, 0.331, 0.6291], ["Si", 0.8305, 0.6664, 0.6298], ["Si", 0.8279, 0.1733, 0.6309], ["C", 0.163, 0.6645, 0.6132], ["C", 0.3305, 0.0001, 0.6134], ["C", 0.1654, 0.1669, 0.6132], ["C", 0.3344, 0.5035, 0.615], ["C", 0.4975, 0.8331, 0.6151], ["C", 0.4991, 0.3342, 0.6122], ["C", 0.6675, 0.6672, 0.6123], ["C", 0.83, 0.0023, 0.6171], ["C", 0.6633, 0.167, 0.6139], ["C", 0.831, 0.4978, 0.6158], ["C", 0.9984, 0.8349, 0.6153], ["C", 0.9995, 0.3318, 0.6151], ["Si", 0.1659, 0.6658, 0.5704], ["Si", 0.3328, 0.0001, 0.5703], ["Si", 0.1662, 0.1665, 0.5703], ["Si", 0.3336, 0.5011, 0.571], ["Si", 0.4994, 0.8328, 0.5711], ["Si", 0.5004, 0.3336, 0.5699], ["Si", 0.667, 0.6666, 0.5702], ["Si", 0.8327, 0.0007, 0.5718], ["Si", 0.6663, 0.1669, 0.5708], ["Si", 0.8325, 0.4994, 0.5715], ["Si", 0.9993, 0.8336, 0.5712], ["Si", 0.9995, 0.3326, 0.5712], ["C", 0.1667, 0.5, 0.5563], ["C", 0.3333, 0.8333, 0.5563], ["C", 0.1667, 1.0, 0.5563], ["C", 0.3333, 0.3333, 0.5563], ["C", 0.5, 0.6667, 0.5563], ["C", 0.5, 0.1667, 0.5563], ["C", 0.6667, 0.5, 0.5563], ["C", 0.8333, 0.8333, 0.5563], ["C", 0.6667, 1.0, 0.5563], ["C", 0.8333, 0.3333, 0.5563], ["C", 0.0, 0.6667, 0.5563], ["C", 0.0, 0.1667, 0.5563], ["Si", 0.1667, 0.5, 0.5129], ["Si", 0.3333, 0.8333, 0.5129], ["Si", 0.1667, 1.0, 0.5129], ["Si", 0.3333, 0.3333, 0.5129], ["Si", 0.5, 0.6667, 0.5129], ["Si", 0.5, 0.1667, 0.5129], ["Si", 0.6667, 0.5, 0.5129], ["Si", 0.8333, 0.8333, 0.5129], ["Si", 0.6667, 1.0, 0.5129], ["Si", 0.8333, 0.3333, 0.5129], ["Si", 0.0, 0.6667, 0.5129], ["Si", 0.0, 0.1667, 0.5129], ["C", 0.1667, 0.6667, 0.4984], ["C", 0.3333, 0.0, 0.4984], ["C", 0.1667, 0.1667, 0.4984], ["C", 0.3333, 0.5, 0.4984], ["C", 0.5, 0.8333, 0.4984], ["C", 0.5, 0.3333, 0.4984], ["C", 0.6667, 0.6667, 0.4984], ["C", 0.8333, 0.0, 0.4984], ["C", 0.6667, 0.1667, 0.4984], ["C", 0.8333, 0.5, 0.4984], ["C", 0.0, 0.8333, 0.4984], ["C", 0.0, 0.3333, 0.4984], ["Si", 0.1667, 0.6667, 0.4552], ["Si", 0.3333, 0.0, 0.4552], ["Si", 0.1667, 0.1667, 0.4552], ["Si", 0.3333, 0.5, 0.4552], ["Si", 0.5, 0.8333, 0.4552], ["Si", 0.5, 0.3333, 0.4552], ["Si", 0.6667, 0.6667, 0.4552], ["Si", 0.8333, 0.0, 0.4552], ["Si", 0.6667, 0.1667, 0.4552], ["Si", 0.8333, 0.5, 0.4552], ["Si", 0.0, 0.8333, 0.4552], ["Si", 0.0, 0.3333, 0.4552], ["C", 1.0, 0.5, 0.4409], ["C", 0.1667, 0.8333, 0.4409], ["C", 0.0, 0.0, 0.4409], ["C", 0.1667, 0.3333, 0.4409], ["C", 0.3333, 0.6667, 0.4409], ["C", 0.3333, 0.1667, 0.4409], ["C", 0.5, 0.5, 0.4409], ["C", 0.6667, 0.8333, 0.4409], ["C", 0.5, 1.0, 0.4409], ["C", 0.6667, 0.3333, 0.4409], ["C", 0.8333, 0.6667, 0.4409], ["C", 0.8333, 0.1667, 0.4409], ["Si", 1.0, 0.5, 0.3974], ["Si", 0.1667, 0.8333, 0.3974], ["Si", 0.0, 0.0, 0.3974], ["Si", 0.1667, 0.3333, 0.3974], ["Si", 0.3333, 0.6667, 0.3974], ["Si", 0.3333, 0.1667, 0.3974], ["Si", 0.5, 0.5, 0.3974], ["Si", 0.6667, 0.8333, 0.3974], ["Si", 0.5, 1.0, 0.3974], ["Si", 0.6667, 0.3333, 0.3974], ["Si", 0.8333, 0.6667, 0.3974], ["Si", 0.8333, 0.1667, 0.3974], ["C", 0.1667, 0.6667, 0.383], ["C", 0.3333, 0.0, 0.383], ["C", 0.1667, 0.1667, 0.383], ["C", 0.3333, 0.5, 0.383], ["C", 0.5, 0.8333, 0.383], ["C", 0.5, 0.3333, 0.383], ["C", 0.6667, 0.6667, 0.383], ["C", 0.8333, 0.0, 0.383], ["C", 0.6667, 0.1667, 0.383], ["C", 0.8333, 0.5, 0.383], ["C", 0.0, 0.8333, 0.383], ["C", 0.0, 0.3333, 0.383], ["H", 0.1667, 0.6667, 0.3584], ["H", 0.3333, 0.0, 0.3584], ["H", 0.1667, 0.1667, 0.3584], ["H", 0.3333, 0.5, 0.3584], ["H", 0.5, 0.8333, 0.3584], ["H", 0.5, 0.3333, 0.3584], ["H", 0.6667, 0.6667, 0.3584], ["H", 0.8333, 0.0, 0.3584], ["H", 0.6667, 0.1667, 0.3584], ["H", 0.8333, 0.5, 0.3584], ["H", 0.0, 0.8333, 0.3584], ["H", 0.0, 0.3333, 0.3584], ["Si", 0.0028, 0.5007, 0.0008], ["Si", 0.1669, 0.827, 0.9983], ["Si", 0.003, 0.0075, 0.9973], ["Si", 0.1744, 0.3335, 0.999], ["Si", 0.3273, 0.6615, 0.0011], ["Si", 0.342, 0.1635, 0.9983], ["Si", 0.5008, 0.5049, 0.0001], ["Si", 0.6639, 0.8315, 0.0027], ["Si", 0.5016, 0.9985, 0.9997], ["Si", 0.6756, 0.3374, 0.9995], ["Si", 0.829, 0.666, 0.0012], ["Si", 0.8376, 0.1695, 0.0003], ["C", 0.1655, 0.6647, 0.0159], ["C", 0.3343, 0.9959, 0.0138], ["C", 0.1729, 0.1664, 0.0128], ["C", 0.334, 0.4988, 0.0152], ["C", 0.497, 0.8316, 0.0146], ["C", 0.5053, 0.3367, 0.0125], ["C", 0.6661, 0.6676, 0.0162], ["C", 0.8344, 0.0011, 0.0138], ["C", 0.6687, 0.1674, 0.0138], ["C", 0.8369, 0.5029, 0.0151], ["C", 0.0004, 0.8363, 0.0115], ["C", 0.0052, 0.3334, 0.0139], ["Si", 0.1663, 0.6663, 0.0582], ["Si", 0.3333, 0.9987, 0.0571], ["Si", 0.168, 0.1664, 0.0568], ["Si", 0.333, 0.4993, 0.058], ["Si", 0.4986, 0.833, 0.0579], ["Si", 0.501, 0.3341, 0.0569], ["Si", 0.6662, 0.6664, 0.0586], ["Si", 0.8341, 0.0005, 0.0575], ["Si", 0.6667, 0.1669, 0.0574], ["Si", 0.834, 0.5007, 0.0579], ["Si", 0.0004, 0.8345, 0.0565], ["Si", 0.0016, 0.3335, 0.0575], ["C", 0.1667, 0.5, 0.072], ["C", 0.3333, 0.8333, 0.072], ["C", 0.1667, 1.0, 0.072], ["C", 0.3333, 0.3333, 0.072], ["C", 0.5, 0.6667, 0.072], ["C", 0.5, 0.1667, 0.072], ["C", 0.6667, 0.5, 0.072], ["C", 0.8333, 0.8333, 0.072], ["C", 0.6667, 1.0, 0.072], ["C", 0.8333, 0.3333, 0.072], ["C", 0.0, 0.6667, 0.072], ["C", 0.0, 0.1667, 0.072], ["Si", 0.1667, 0.5, 0.1155], ["Si", 0.3333, 0.8333, 0.1155], ["Si", 0.1667, 1.0, 0.1155], ["Si", 0.3333, 0.3333, 0.1155], ["Si", 0.5, 0.6667, 0.1155], ["Si", 0.5, 0.1667, 0.1155], ["Si", 0.6667, 0.5, 0.1155], ["Si", 0.8333, 0.8333, 0.1155], ["Si", 0.6667, 1.0, 0.1155], ["Si", 0.8333, 0.3333, 0.1155], ["Si", 0.0, 0.6667, 0.1155], ["Si", 0.0, 0.1667, 0.1155], ["C", 0.1667, 0.6667, 0.1299], ["C", 0.3333, 0.0, 0.1299], ["C", 0.1667, 0.1667, 0.1299], ["C", 0.3333, 0.5, 0.1299], ["C", 0.5, 0.8333, 0.1299], ["C", 0.5, 0.3333, 0.1299], ["C", 0.6667, 0.6667, 0.1299], ["C", 0.8333, 0.0, 0.1299], ["C", 0.6667, 0.1667, 0.1299], ["C", 0.8333, 0.5, 0.1299], ["C", 0.0, 0.8333, 0.1299], ["C", 0.0, 0.3333, 0.1299], ["Si", 0.1667, 0.6667, 0.1732], ["Si", 0.3333, 0.0, 0.1732], ["Si", 0.1667, 0.1667, 0.1732], ["Si", 0.3333, 0.5, 0.1732], ["Si", 0.5, 0.8333, 0.1732], ["Si", 0.5, 0.3333, 0.1732], ["Si", 0.6667, 0.6667, 0.1732], ["Si", 0.8333, 0.0, 0.1732], ["Si", 0.6667, 0.1667, 0.1732], ["Si", 0.8333, 0.5, 0.1732], ["Si", 0.0, 0.8333, 0.1732], ["Si", 0.0, 0.3333, 0.1732], ["C", 1.0, 0.5, 0.1875], ["C", 0.1667, 0.8333, 0.1875], ["C", 0.0, 0.0, 0.1875], ["C", 0.1667, 0.3333, 0.1875], ["C", 0.3333, 0.6667, 0.1875], ["C", 0.3333, 0.1667, 0.1875], ["C", 0.5, 0.5, 0.1875], ["C", 0.6667, 0.8333, 0.1875], ["C", 0.5, 1.0, 0.1875], ["C", 0.6667, 0.3333, 0.1875], ["C", 0.8333, 0.6667, 0.1875], ["C", 0.8333, 0.1667, 0.1875], ["Si", 1.0, 0.5, 0.2309], ["Si", 0.1667, 0.8333, 0.2309], ["Si", 0.0, 0.0, 0.2309], ["Si", 0.1667, 0.3333, 0.2309], ["Si", 0.3333, 0.6667, 0.2309], ["Si", 0.3333, 0.1667, 0.2309], ["Si", 0.5, 0.5, 0.2309], ["Si", 0.6667, 0.8333, 0.2309], ["Si", 0.5, 1.0, 0.2309], ["Si", 0.6667, 0.3333, 0.2309], ["Si", 0.8333, 0.6667, 0.2309], ["Si", 0.8333, 0.1667, 0.2309], ["C", 0.1667, 0.6667, 0.2454], ["C", 0.3333, 0.0, 0.2454], ["C", 0.1667, 0.1667, 0.2454], ["C", 0.3333, 0.5, 0.2454], ["C", 0.5, 0.8333, 0.2454], ["C", 0.5, 0.3333, 0.2454], ["C", 0.6667, 0.6667, 0.2454], ["C", 0.8333, 0.0, 0.2454], ["C", 0.6667, 0.1667, 0.2454], ["C", 0.8333, 0.5, 0.2454], ["C", 0.0, 0.8333, 0.2454], ["C", 0.0, 0.3333, 0.2454], ["H", 0.1667, 0.6667, 0.2699], ["H", 0.3333, 0.0, 0.2699], ["H", 0.1667, 0.1667, 0.2699], ["H", 0.3333, 0.5, 0.2699], ["H", 0.5, 0.8333, 0.2699], ["H", 0.5, 0.3333, 0.2699], ["H", 0.6667, 0.6667, 0.2699], ["H", 0.8333, 0.0, 0.2699], ["H", 0.6667, 0.1667, 0.2699], ["H", 0.8333, 0.5, 0.2699], ["H", 0.0, 0.8333, 0.2699], ["H", 0.0, 0.3333, 0.2699], ["O", 0.1661, 0.4983, 0.8564], ["O", 0.203, 0.3403, 0.9607], ["Be", 0.6513, 0.6868, 0.7525], ["O", 0.2334, 0.1832, 0.9054], ["Be", 0.4682, 0.5163, 0.724], ["O", 0.0247, 0.0351, 0.6672], ["O", 0.5613, 0.8783, 0.8238], ["Be", 0.4204, 0.057, 0.7336], ["Ta", 0.4211, 0.2488, 0.8861], ["O", 0.1208, 0.06, 0.8005], ["O", 0.3591, 0.5478, 0.9138], ["O", 0.9591, 0.2322, 0.86], ["Be", 0.8662, 0.4529, 0.8951], ["O", 0.3273, 0.1483, 0.8474], ["O", 0.7957, 0.6715, 0.7658], ["Be", 0.1529, 0.804, 0.7979], ["Be", 0.928, 0.3486, 0.6911], ["O", 0.853, 0.3976, 0.716], ["Be", 0.8031, 0.6617, 0.8997], ["O", 0.6048, 0.1425, 0.7172], ["Be", 0.1402, 0.151, 0.773], ["Be", 0.9541, 0.7767, 0.7531], ["Be", 0.8936, 0.0715, 0.8491], ["O", 0.9886, 0.1065, 0.7546], ["O", 0.31, 0.8852, 0.8082], ["Be", 0.7715, 0.5067, 0.947], ["Be", 0.893, 0.1566, 0.7815], ["O", 0.499, 0.5373, 0.9627], ["Be", 0.7575, 0.4077, 0.8381], ["Be", 0.6205, 0.9385, 0.9473], ["Be", 0.5763, 0.4556, 0.8241], ["Be", 0.196, 0.401, 0.6968], ["Be", 0.6305, 0.1642, 0.6801], ["O", 0.1799, 0.8213, 0.6644], ["O", 0.4933, 0.1587, 0.9102], ["Ta", 0.6199, 0.9694, 0.7409], ["O", 0.8208, 0.3352, 0.8134], ["O", 0.8071, 0.5334, 0.9136], ["O", 0.8095, 0.2048, 0.6681], ["Be", 0.1335, 0.6582, 0.6807], ["Be", 0.6443, 0.8138, 0.6993], ["Be", 0.7999, 0.6838, 0.8023], ["O", 0.8573, 0.0461, 0.8103], ["Be", 0.9596, 0.6525, 0.8524], ["Be", 0.1796, 0.8108, 0.7323], ["Be", 0.1159, 0.3403, 0.8489], ["O", 0.2127, 0.3081, 0.8279], ["O", 0.5216, 0.7319, 0.8796], ["O", 0.2411, 0.3076, 0.7611], ["Be", 0.1846, 0.141, 0.8328], ["Be", 0.4913, 0.3432, 0.6804], ["O", 0.1663, 0.7953, 0.9624], ["Be", 0.1978, 0.1813, 0.6765], ["Be", 0.4016, 0.8545, 0.8312], ["O", 0.6216, 0.3034, 0.6666], ["Be", 0.979, 0.527, 0.7322], ["O", 0.665, 0.8503, 0.7675], ["O", 0.185, 0.3221, 0.6655], ["O", 0.1064, 0.8149, 0.7641], ["O", 0.0024, 0.1656, 0.9133], ["O", 0.0489, 0.6726, 0.8202], ["O", 0.5201, 0.0017, 0.9606], ["O", 0.004, 0.0464, 0.96], ["Be", 0.3785, 0.6729, 0.6978], ["Be", 0.5032, 0.2597, 0.775], ["Be", 0.4601, 0.1051, 0.9437], ["O", 0.8758, 0.8227, 0.8186], ["O", 0.8829, 0.3352, 0.9115], ["O", 0.817, 0.6672, 0.6664], ["O", 0.7418, 0.5262, 0.8118], ["O", 0.6364, 0.6704, 0.7148], ["Be", 0.0842, 0.1155, 0.8898], ["O", 0.2984, 0.6321, 0.964], ["Be", 0.4199, 0.0035, 0.7888], ["O", 0.53, 0.4965, 0.6638], ["O", 0.1639, 0.6465, 0.9127], ["Ta", 0.3589, 0.464, 0.7966], ["Be", 0.6075, 0.827, 0.8525], ["O", 0.6495, 0.8211, 0.965], ["Be", 0.3373, 0.5129, 0.9489], ["O", 0.7251, 0.9781, 0.9204], ["O", 0.9485, 0.531, 0.7683], ["O", 0.1841, 0.1582, 0.7122], ["Be", 0.9388, 0.25, 0.8947], ["Be", 0.0834, 0.3007, 0.7486], ["Be", 0.709, 0.301, 0.7312], ["O", 0.7384, 0.1271, 0.7704], ["O", 0.5071, 0.5608, 0.825], ["O", 0.0356, 0.042, 0.8572], ["O", 0.65, 0.7886, 0.665], ["O", 0.0094, 0.3214, 0.7787], ["O", 0.2291, 0.5464, 0.7966], ["Be", 0.3277, 0.9348, 0.6806], ["Be", 0.1308, 0.1951, 0.9397], ["O", 0.5312, 0.1523, 0.8015], ["Be", 0.4662, 0.2197, 0.8259], ["O", 0.3677, 0.1524, 0.9621], ["O", 0.5032, 0.8164, 0.7122], ["O", 0.9999, 0.4956, 0.9628], ["O", 0.4877, 0.0129, 0.6653], ["Be", 0.6703, 0.6401, 0.6794], ["O", 0.0187, 0.5001, 0.6666], ["Ta", 0.0224, 0.4841, 0.8038], ["Ta", 0.976, 0.0288, 0.7125], ["O", 0.5888, 0.335, 0.8482], ["O", 0.905, 0.7397, 0.872], ["O", 0.3332, 0.5258, 0.7106], ["O", 0.8881, 0.4908, 0.8605], ["O", 0.957, 0.8594, 0.7237], ["O", 0.503, 0.4431, 0.8918], ["O", 0.4565, 0.3345, 0.8003], ["O", 0.1108, 0.6579, 0.7166], ["Be", 0.8775, 0.0763, 0.9387], ["O", 0.6889, 0.7043, 0.9137], ["O", 0.3057, 0.6733, 0.667], ["O", 0.7733, 0.98, 0.7108], ["Ta", 0.2873, 0.6416, 0.8848], ["O", 0.2992, 0.9398, 0.7139], ["O", 0.3374, 0.8084, 0.8626], ["O", 0.4534, 0.9551, 0.7583], ["O", 0.8467, 0.1822, 0.9621], ["Be", 0.698, 0.2337, 0.7894], ["Be", 0.8699, 0.3377, 0.9475], ["Be", 0.5149, 0.5927, 0.8991], ["O", 0.6728, 0.345, 0.7631], ["O", 0.7716, 0.9093, 0.8642], ["Be", 0.6934, 0.849, 0.8986], ["Be", 0.331, 0.2489, 0.7334], ["Be", 0.7789, 0.5042, 0.7756], ["Be", 0.6567, 0.6788, 0.9504], ["Be", 0.9594, 0.9767, 0.8074], ["O", 0.3395, 0.1896, 0.664], ["O", 0.3834, 0.1569, 0.7525], ["O", 0.715, 0.3532, 0.9619], ["O", 0.4601, 0.3678, 0.7144], ["Be", 0.1575, 0.6533, 0.9489], ["O", 0.0482, 0.3231, 0.7138], ["Be", 0.8965, 0.8617, 0.855], ["O", 0.4909, 0.5583, 0.7619], ["O", 0.7827, 0.6413, 0.9643], ["Be", 0.6883, 0.9249, 0.801]]}, "definitions": "The barrier for holes is the channel's valence edge less the insulator's, and that for electrons is the insulator's conduction edge less the channel's. By our own rule, the glass's valence edge passes over one filled level for every 20 anions, which in oxides usually puts it 0.2 to 0.7 eV under the highest, and with nitrogen can put it further. Its conduction edge passes over up to as many empty levels that are spread over fewer than ten atoms.", "run_times": ["r²SCAN and HSE06 on the channel's crystal (8 atoms): 8 s on 16 vCPUs (Intel Xeon).", "melt, quench and vibrations of the glass with PET-MAD, 6 runs (139 atoms): 3,179 to 5,063 s each on 4 vCPUs (AMD EPYC).", "r²SCAN relaxation of the glass in the DFT code, 6 runs (139 atoms): 66 to 471 s each on 16 vCPUs (AMD EPYC, Intel Xeon).", "levels of the glass in the DFT code, once with HSE06 and twice with dielectric-dependent PBE0, 6 runs (139 atoms): 142 to 279 s each on 16 vCPUs (AMD EPYC, Intel Xeon).", "melt and quench of the insulator on the channel with PET-MAD, 10 runs (309 atoms): 1,184 to 1,861 s each on 16 vCPUs (AMD EPYC, Intel Xeon).", "r²SCAN relaxation of the stack in the DFT code, 10 runs (405 atoms): 203 to 634 s each on 16 vCPUs (Intel Xeon)."]}